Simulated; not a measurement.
{"formula": "Cu3TaTeSe3", "space_group": "R3m", "property": "electronic permittivity and Born charges", "method": {"name": "HSE06 perturbation theory, with the ions held, on the structure from r²SCAN", "program": "dft", "known_error": "In our tests of HSE06 on 19 crystals without moments, the electronic permittivity was typically 2% from the measured one, and at worst 35% too low."}, "notes": ["The indices and the reflectance, at normal incidence, hold well below the gap and above the vibrations, and the polarisability is by Clausius and Mossotti's relation. A single permittivity is a mean over directions, and the single index and the reflectance follow from the mean electronic permittivity. The principal indices are listed lowest first, and the birefringence is their spread.", "Tensors have x along a and y in the plane of a and b, and a Born tensor is that of the atom at its site's listed position, with a row for each direction of the field.", "The structure's stability wasn't tested in HSE06.", "The values leave out spin–orbit coupling.", "The remaining notes are on the crystal's structure and ground state.", "r²SCAN puts Cu's and Ag's filled d levels too high, so such a compound's gap is typically 0.6 to 1.1 eV too narrow, and can close."], "values": {"electronic_permittivity": 6.37, "refractive_index": 2.52, "principal_refractive_indices": [2.508, 2.508, 2.555], "birefringence": 0.047, "reflectance_below_the_gap": 0.187, "electronic_polarisability_Å3_per_formula_unit": 29.0, "electronic_permittivity_tensor": [[6.29, 0, 0], [0, 6.29, 0], [0, 0, 6.53]], "born_charges_e": [{"site": "Cu", "mean": 0.32, "tensor": [[0.32, 0.01, 0], [0.01, 0.33, 0], [0.02, -0.01, 0.31]]}, {"site": "Ta", "mean": 1.81, "tensor": [[1.83, 0, 0], [0, 1.83, 0], [0, 0, 1.77]]}, {"site": "Te", "mean": -0.44, "tensor": [[0.01, 0, 0], [0, 0.01, 0], [0, 0, -1.33]]}, {"site": "Se", "mean": -0.78, "tensor": [[-1.24, 0.52, -0.41], [0.52, -0.64, 0.24], [-0.44, 0.26, -0.46]]}]}, "structure": {"cell": {"a": 8.197, "c": 9.766}, "sites": [["Cu", "9b", 0.1654, 0.8346, 0], ["Ta", "3a", 0, 0, 0.1674], ["Te", "3a", 0, 0, 0.4388], ["Se", "9b", 0.1716, 0.8284, 0.7498]], "relaxed_in": "r²SCAN", "starting_structure": "a guess, made by putting other elements into another crystal's structure, and relaxing or resizing it with learned potentials"}, "ground_state": {"method": "r²SCAN", "program": "dft", "energy_above_hull_meV_per_atom": 0, "magnetic_order": "none"}, "run_times": {"this_property": ["HSE06 single point (8 atoms, 3×3×3 k-mesh): 17 s on 16 vCPUs (AMD EPYC).", "HSE06 DFPT permittivity and Born charges with their ground state (8 atoms, 3×3×3 k-mesh, further k-points of its own for the field's response): 2.3 min on 16 vCPUs (AMD EPYC).", "Together these used 42 vCPU-minutes."]}}